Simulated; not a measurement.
{"formula": "Y2GaTe", "space_group": "Cmcm", "property": "surface energy and work function", "of": {"face": "(0 1 0)", "termination": "Te, with Y at 0.65 Å beneath it as cut"}, "method": {"name": "r²SCAN+rVV10 on a slab", "program": "dft", "known_error": "In our r²SCAN tests on four faces of Fe and Ni, work functions were 0.25 to 1.0 eV too low, and Fe's mean surface energy matched measurement; other magnets' are untested."}, "notes": ["The slab was started in the crystal's magnetic order, and no other was tried at the face.", "The surface stress is rough: in our test on one face of a metal, it went from 0.8 to 1.9 N/m with the mesh and the thickness.", "The cut breaks 11.1 Y–Te (3.25 Å) bonds per nm², for the two new faces together.", "The slab is bare and stoichiometric. A learned potential (PET-OMat) chose its cut and starting positions, from which r²SCAN+rVV10 relaxed it. A reconstruction may have been missed, and no other thickness was tried.", "The values leave out spin–orbit coupling."], "caution": "The crystal's structure or ground state is in some doubt; see the notes after the results.", "structure": {"cell": {"a": 4.343, "b": 23.221, "c": 4.157}, "sites": [["Y", "4c", 0, 0.0613, 0.25], ["Y", "4c", 0, 0.334, 0.25], ["Ga", "4c", 0, 0.4632, 0.25], ["Te", "4c", 0, 0.1941, 0.25]], "relaxed_in": "r²SCAN+rVV10", "starting_structure": "a calculated one from the Alexandria database", "slab": {"atoms": 8, "thickness_A": 11.6, "surface_cell": {"a": 4.16, "b": 4.34, "gamma": 90.0}}}, "values": {"surface_energy_J_per_m2": 0.42, "work_function_eV": 3.57, "tensile_surface_stress_averaged_over_directions_N_per_m": 1.5, "outer_atoms_move_out_from_slab_middle_A": {"Te": 0.1}}, "ground_state": {"method": "r²SCAN+rVV10", "program": "dft", "energy_above_hull_meV_per_atom": 3, "magnetic_order": "ferromagnetic", "kind_of_order_is_decided_in_this_method": false}, "notes_on_the_results": {"notes": ["The remaining notes are on the crystal's structure and ground state.", "DFT often gives a metal weak moments that the real one lacks, so this one's may not be real."]}, "run_times": {"this_property": ["The learned potential PET-OMat, first guess at the structure, which DFT may not use (8 atoms): 8 s on 4 vCPUs (AMD EPYC).", "The learned potential PET-OMat, screening and relaxations of candidate slabs, 3 runs (at most 96 atoms): from 24 s (1 face) to 2.5 min (15 faces) on 16 vCPUs (AMD EPYC), summing to 3.5 min.", "r²SCAN+rVV10 relaxation in a fixed cell, 5 runs (spin-polarised, cell with vacuum): from 16 s (8 atoms, 81 k-points, 4 steps) to 11 min (56 atoms, 12 k-points, 4 steps) on 16 vCPUs, summing to 30 min.", "r²SCAN+rVV10 single point, 2 runs (8 atoms, spin-polarised): 54 s (169 k-points, cell with vacuum) and 5.2 min (1,014 k-points) on 4 vCPUs.", "r²SCAN+rVV10 single point (8 atoms, 1,014 k-points, spin-polarised): 5 s on one H100 GPU.", "r²SCAN+rVV10 single point, 8 runs: from 61 s (8 atoms, 1,188 k-points) to 7.7 min (8 atoms, 1,188 k-points, spin-polarised) on 16 vCPUs (Intel Xeon), summing to 25 min.", "Together these used 16 vCPU-hours and 5 s of an H100.", "These runs were for 3 cuts of its faces together."]}}